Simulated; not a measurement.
{"formula": "C12H16ClCuN4O5", "space_group": "P-1", "property": "relaxed structure and formation energy", "method": {"name": "r²SCAN+rVV10", "program": "dft", "known_error": "On molecular and organic crystals with hydrogen in our tests, none with a Hubbard U, it put 14 formation energies 0.1 eV per atom below their measured enthalpies, and made volumes 5% too small, on average. Its competing phases and elements may have used any of our builds. Put on one zero, their energies agreed within 0.13 meV per atom in nine of ten, but about one magnetic run in fifty ended in another state."}, "notes": ["DFT took every step of the relaxation. No distortion of lower symmetry was looked for, except any that an order of spins or orbitals brings, so the crystal may be unstable against one.", "The hull is built from a list of measured and predicted phases of these elements, in the same method. Most of those were relaxed by a learned potential and then loosely by DFT, which in a few left the potential's cell as it was.", "In our tests the cohesive energies of 22 transition metals missed by 0.4 eV per atom on average, and a compound carries its elements' errors in proportion.", "The formation energy leaves out zero-point energy, which matters with so much hydrogen.", "The cohesive energy is relative to free atoms, and not to free molecules.", "An organic compound can lie far above the hull and still keep, since its bonds change only over high barriers.", "The groups are judged by their atoms' distances, and leave out bonds to metals.", "A label such as N1 counts that element's sites, in the structure's order.", "The formation energy is relative to N₂ molecules, H₂ molecules, fcc Cu, graphite, O₂ molecules and Cl₂ molecules.", "Our list of phases has no other structure of this formula, so none was compared.", "r²SCAN binds monovalent Cu in oxides too weakly against divalent Cu and the metal, by about 0.1 eV for each Cu atom in our test against measurement. So it makes Cu₂O unstable against CuO and Cu, though the real one is stable.", "r²SCAN+rVV10 puts Cu's and Ag's filled d levels too high, so such a compound's gap is typically 0.6 to 1.1 eV too narrow, and can close."], "structure": {"cell": {"a": 7.568, "b": 9.417, "c": 12.097, "alpha": 111.45, "beta": 98.49, "gamma": 101.98}, "sites": [["N", "2i", 0.0732, 0.3119, 0.382], ["N", "2i", 0.0966, 0.3386, 0.2811], ["N", "2i", 0.2128, 0.7918, 0.8467], ["N", "2i", 0.2993, 0.8618, 0.7808], ["H", "2i", -0.0041, 0.8927, 0.8528], ["H", "2i", 0.0239, 0.2601, 0.0923], ["H", "2i", 0.0866, 0.4357, 0.6289], ["H", "2i", 0.2059, 0.5542, 0.9462], ["H", "2i", 0.1813, 0.51, 0.1463], ["H", "2i", 0.1891, 0.7329, 0.0557], ["H", "2i", 0.26, 0.3372, 0.6114], ["H", "2i", 0.3732, 0.6524, 0.2626], ["H", "2i", 0.2459, 1.0016, 0.1766], ["H", "2i", 0.3237, 0.5472, 0.6687], ["H", "2i", 0.3624, 0.1514, 0.3222], ["H", "2i", 0.405, 0.6877, 0.0635], ["H", "2i", 0.361, 0.1903, 0.0486], ["H", "2i", 0.4245, 0.6349, 0.4898], ["H", "2i", 0.394, 0.4636, 0.1746], ["H", "2i", 0.4251, -0.0279, 0.2699], ["Cu", "2i", 0.1481, 0.8517, 0.6277], ["C", "2i", 0.0173, 0.7765, 0.8377], ["C", "2i", 0.2024, 0.4296, 0.4769], ["C", "2i", 0.2191, 0.4384, 0.6032], ["C", "2i", 0.2388, 0.4703, 0.3096], ["C", "2i", 0.2407, 0.8807, 0.5091], ["C", "2i", 0.28, 0.6798, 0.0014], ["C", "2i", 0.2992, 0.5261, 0.2178], ["C", "2i", 0.3089, 0.5309, 0.4353], ["C", "2i", 0.3353, 0.7597, 0.9216], ["C", "2i", 0.3818, 0.0594, 0.2416], ["C", "2i", 0.4801, 0.8729, 0.8141], ["C", "2i", 0.4914, 0.1884, 0.0973], ["O", "2i", 0.0191, 0.0435, 0.6984], ["O", "2i", 0.018, 0.3109, 0.7937], ["O", "2i", 0.104, 0.1761, 0.9148], ["O", "2i", 0.3106, 0.8981, 0.436], ["O", "2i", 0.3056, 0.2472, 0.799], ["Cl", "2i", 0.1138, 0.1966, 0.8021]], "relaxed_in": "r²SCAN+rVV10", "before_relaxation": {"source": "a measured one from the Crystallography Open Database", "space_group": "P-1", "cell": {"a": 7.767, "b": 9.726, "c": 12.194, "alpha": 112.2, "beta": 97.56, "gamma": 103.24}, "sites": [["N", "2i", 0.0701, 0.3112, 0.3823], ["N", "2i", 0.0917, 0.3394, 0.2815], ["N", "2i", 0.2137, 0.787, 0.8452], ["N", "2i", 0.3021, 0.8525, 0.7782], ["H", "2i", 0.0064, 0.8743, 0.8502], ["H", "2i", 0.0164, 0.2551, 0.1011], ["H", "2i", 0.1069, 0.4432, 0.6265], ["H", "2i", 0.1837, 0.5809, 0.9529], ["H", "2i", 0.2088, 0.4595, 0.1401], ["H", "2i", 0.2126, 0.7459, 0.0571], ["H", "2i", 0.2399, 0.3415, 0.6021], ["H", "2i", 0.2806, 0.6312, 0.2412], ["H", "2i", 0.2904, 0.9867, 0.1822], ["H", "2i", 0.3174, 0.5237, 0.6571], ["H", "2i", 0.3298, 0.1549, 0.2848], ["H", "2i", 0.3728, 0.6722, 0.0473], ["H", "2i", 0.3959, 0.2045, 0.0533], ["H", "2i", 0.4026, 0.6156, 0.4915], ["H", "2i", 0.4113, 0.5276, 0.2171], ["H", "2i", 0.4398, 0.0456, 0.3032], ["Cu", "2i", 0.153, 0.8503, 0.6297], ["C", "2i", 0.0222, 0.7747, 0.8373], ["C", "2i", 0.1996, 0.427, 0.4758], ["C", "2i", 0.2176, 0.4345, 0.6017], ["C", "2i", 0.2328, 0.4691, 0.3109], ["C", "2i", 0.2386, 0.8891, 0.5102], ["C", "2i", 0.2695, 0.6822, 0.0017], ["C", "2i", 0.2881, 0.5274, 0.2192], ["C", "2i", 0.3039, 0.5264, 0.4348], ["C", "2i", 0.3298, 0.7572, 0.92], ["C", "2i", 0.3834, 0.0757, 0.2447], ["C", "2i", 0.4761, 0.862, 0.8116], ["C", "2i", 0.4995, 0.1948, 0.0988], ["O", "2i", 0.0313, 0.0434, 0.7072], ["O", "2i", 0.0362, 0.3038, 0.7981], ["O", "2i", 0.1171, 0.1784, 0.9193], ["O", "2i", 0.2995, 0.9129, 0.4381], ["O", "2i", 0.3126, 0.2413, 0.8018], ["Cl", "2i", 0.1273, 0.1946, 0.8078]]}}, "values": {"formation_energy_eV_per_atom": -0.127, "energy_above_hull_meV_per_atom": 446, "cohesive_energy_eV_per_atom": 4.45, "band_gap_eV": 3.63, "gap_is_direct": true, "least_direct_gap_eV": 3.63, "density_g_per_cm3": 1.73, "volume_Å3_per_atom": 9.75, "magnetic_order": "none", "covalent_groups_of_non_metals_per_formula_unit": {"C11H16N4": 1, "CO": 1, "ClO4": 1}, "dimensions_of_bonding": 0, "is_polar": false, "nearest_neighbours_Å": {"H–C": 1.08, "C–O": 1.14, "N–C": 1.34, "O–Cl": 1.44, "Cu–C": 1.77}, "neighbours": {"N1 and N4": "1 C at 1.34 Å, 1 N at 1.36 Å (C–N–N 106°) and 1 Cu at 1.98 to 1.99 Å", "N2 and N3": "2 C at 1.36 to 1.45 Å and 1 N at 1.36 Å", "H1, H2, H3, H4, H5, H6, H7, H8, H9, H10, H11, H12, H13, H14, H15 and H16": "1 C at 1.08 to 1.10 Å", "Cu": "1 C at 1.77 Å, 2 N at 1.98 and 1.99 Å and 1 O at 2.19 Å [CuCN₂O, with angles of 92 to 130°]", "C1": "2 H at 1.09 Å (110° apart) and 2 N at 1.44 and 1.45 Å (N–C–N 112°)", "C2, C4, C9 and C11": "1 N at 1.34 to 1.36 Å and 2 C at 1.38 to 1.48 Å", "C3, C6, C7 and C10": "3 H at 1.09 to 1.10 Å and 1 C at 1.48 Å", "C5": "1 O at 1.14 Å and 1 Cu at 1.77 Å (O–C–Cu 176°)", "C8 and C12": "1 H at 1.08 Å and 2 C at 1.38 to 1.40 Å (C–C–C 106 to 107°)", "O1": "1 Cl at 1.47 Å and 1 Cu at 2.19 Å (Cl–O–Cu 124°)", "O2, O3 and O5": "1 Cl at 1.44 to 1.46 Å", "O4": "1 C at 1.14 Å", "Cl": "4 O (2 at 1.44, 1 at 1.46 and 1 at 1.47 Å)"}, "lowest_mixture_of_other_formulas": [{"formula": "C", "share_of_atoms": 0.263}, {"formula": "(NH4)4(CO3)(HCO3)2·H2O", "space_group": "Fmm2", "share_of_atoms": 0.237, "formation_energy_eV_per_atom": -0.915, "structure_is_from": "the Materials Project"}, {"formula": "NH4CH2O2N", "space_group": "Ibam", "share_of_atoms": 0.211, "formation_energy_eV_per_atom": -0.731, "structure_is_from": "the Materials Project"}, {"formula": "NH4Cl", "space_group": "P-43m", "share_of_atoms": 0.154, "formation_energy_eV_per_atom": -0.706, "structure_is_from": "the Materials Project"}, {"formula": "(NH4)2CO3·H2O", "space_group": "Pnma", "share_of_atoms": 0.109, "formation_energy_eV_per_atom": -0.855, "structure_is_from": "OQMD"}, {"formula": "Cu", "share_of_atoms": 0.026}], "energy_above_that_mixture_meV_per_atom": 446}, "measured": ["Measured at 100 K: a = 7.767 Å, b = 9.726 Å, c = 12.194 Å, α = 112.20°, β = 97.56° and γ = 103.24° (Inorganic Chemistry, 2005; COD 4309441). The relaxed volume is 5.5% smaller. In the measured cell, the relaxed fractional coordinates put every atom but H within 0.19 Å of its measured place, and every H within 0.69 Å. A measured place of H is often rough, above all where it was found with X-rays, which hardly see H and put it too near the atom that it is bonded to."], "notes_on_the_results": {"notes": ["Its volume ends 6% smaller than in the measured structure from which it began. The calculation leaves out thermal and zero-point expansion.", "Through its 2 N and 1 O, Cu shares a corner with 1 Cl. Through its 4 O, Cl shares a corner with 1 Cu. That count leaves out C.", "The strongest bonds, judged by their lengths, form separate CuC₁₂O₅N₄H₁₆Cl groups, and the shortest contact between those is H–O at 2.22 Å. Between atoms other than H it is O–O at 2.92 Å.", "No moments survive from a start with parallel spins.", "The band gap is direct, at the zone-boundary point k = (0, 0.5, −0.5). The valence bands are as high at a point near k = (0.04, 0.2, −0.35), to within 0.01 eV. Here k is in the reciprocal axes of the conventional cell."]}, "run_times": {"relaxation_and_ground_state": ["The learned potential PET-MAD, first guess at the structure, which DFT may not use (78 atoms): 78 s on 4 vCPUs (AMD EPYC).", "r²SCAN+rVV10 single point, 2 runs (78 atoms, 12 k-points, spin-polarised): 13 to 20 s each on 16 vCPUs.", "r²SCAN+rVV10 relaxation, 6 runs (78 atoms): from 21 s (60 k-points, 2 steps) to 71 s (12 k-points, 12 steps) on 16 vCPUs, summing to 4.0 min.", "r²SCAN+rVV10 single point with band energies, 2 runs (78 atoms, 18 k-points): 28 s (bands at 30 k-points) and 83 s (bands at 68 k-points) on 16 vCPUs.", "Together these used 1.8 vCPU-hours."]}}